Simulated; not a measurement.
{"formula": "Y2Ru2B2C", "space_group": "C2/m", "property": "electric field gradients and quadrupole couplings", "method": {"name": "r²SCAN", "program": "dft", "known_error": "In our tests on 74 crystals, 83 quadrupole couplings of various elements lay typically 10% from the measured ones, and within 25% four times in five, though small ones can be far off."}, "notes": ["The gradients are for atoms at rest. Vzz is the tensor's principal value of largest size. A coupling is the size of eQVzz/h, for the isotope's tabulated quadrupole moment Q (Stone, IAEA, INDC(NDS)-0833, 2021)."], "caution": "Some of these results are doubtful; see the notes after them.", "structure": {"cell": {"a": 10.767, "b": 3.67, "c": 6.585, "beta": 126.69}, "sites": [["Y", "4i", 0.4365, 0, 0.6823], ["Ru", "4i", 0.2055, 0, 0.1032], ["B", "4i", 0.185, 0, 0.7486], ["C", "2a", 0, 0, 0]], "relaxed_in": "r²SCAN", "starting_structure": "a calculated one from the Alexandria database"}, "values": {"sites": {"Y": {"Vzz_1e21_V_per_m2": -4.26, "asymmetry": 0.23}, "Ru": {"Vzz_1e21_V_per_m2": -2.54, "asymmetry": 0.33, "isotope": "101Ru", "quadrupole_coupling_size_MHz": 28.2, "highest_NQR_line_MHz": 8.29}, "B": {"Vzz_1e21_V_per_m2": -1.24, "asymmetry": 0.55, "Vzz_axis": "along b", "isotope": "11B", "quadrupole_coupling_size_MHz": 1.22, "highest_NQR_line_MHz": 0.638}, "C": {"Vzz_1e21_V_per_m2": -2.11, "asymmetry": 0.68}}}, "ground_state": {"method": "r²SCAN", "program": "dft", "energy_above_hull_meV_per_atom": 11, "magnetic_order": "none"}, "notes_on_the_results": {"notes": ["By Löwdin's projections, B's p orbital along the axis of Vzz holds 0.94 electrons, and the two across it 0.81 each on average. These counts move charge from anions to cations, so they compare only between sites with like neighbours, and to about 0.03 electron. In our tests an imbalance of under 0.2 electron followed the gradient poorly.", "At Y, Ru and C, a coarser mesh of k-points may change the gradient by up to a quarter, or by 0.04 × 10²¹ V/m² where it is small."]}, "run_times": {"this_property": ["r²SCAN single point with electric field gradients, 2 runs (7 atoms): 11 s (1,728 k-points) and 19 s (3,872 k-points) on 16 vCPUs (AMD EPYC).", "r²SCAN single point (7 atoms, 864 k-points): 8 s on 16 vCPUs (AMD EPYC).", "Together these used 10 vCPU-minutes."]}}